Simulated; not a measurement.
{"formula": "CoBr2", "space_group": "P-3m1", "property": "the elastic constants, and the bulk, shear and Young's moduli, in a hybrid", "method": {"name": "small strains in a hybrid, starting from the crystal as relaxed in r²SCANh", "program": "dft", "run_in": "r²SCANh", "as_run": ["The DFT code strained the relaxed crystal in r²SCANh. Its stresses aren't corrected for its coarse k-mesh, since r²SCAN may not hold this insulator's state."], "by_quantity": ["bulk modulus: r²SCANh, Hill's mean"], "in_general": "The crystal is strained slightly along each independent direction, in the hybrid that relaxed it and its own magnetic order. Each cell's atoms are relaxed on a coarse k-mesh, and r²SCAN's change of stress on a fine one corrects for that, except in a magnetic or correlated insulator, or where a strain nearly closes r²SCAN's gap. The moduli are Hill's means at 0 K. The DFT code relaxes the crystal and each strained cell's atoms, and gives the stresses. Our own scripts combine them and fit the constants."}, "notes": ["The DFT code strained the relaxed crystal in r²SCANh. Its stresses aren't corrected for its coarse k-mesh, since r²SCAN may not hold this insulator's state."], "caution": "Some of these results are doubtful; see the notes after them.", "structure": {"cell": {"a": 3.754, "c": 6.371}, "sites": [["Co", "1a", 0, 0, 0], ["Br", "2d", "1/3", "2/3", 0.2239]], "relaxed_in": "r²SCANh", "starting_structure": "a calculated one from the Materials Project"}, "values": {"bulk_modulus_in_GPa": 17, "shear_modulus_in_GPa": 10, "Young's_modulus_in_GPa": 25}, "notes_on_the_results": {"notes": ["Elastic constants in GPa (atoms relaxed under strains of about 1%, x along a and y in the plane of a and b): C₁₁ = 68.3, C₁₂ = 23.2, C₁₃ = 3.8, C₃₃ = 12.1, C₄₄ = 3.2, C₁₄ = −0.7.", "A polycrystal, by Hill's mean: bulk modulus 17.0 GPa, shear modulus 9.8 GPa, Young's modulus 24.6 GPa, Poisson's ratio 0.26. The crystal is so anisotropic that the mean is only a rough guide, since Reuss's and Voigt's bounds put the bulk modulus between 10.7 and 23.4 GPa and the shear modulus between 5.9 and 13.7 GPa."]}, "run_times": {"this_calculation": ["r²SCANh relaxation in a fixed cell for the elastic constants, 5 runs (6 atoms, 36 k-points, spin-polarised): from 30 s (1 step) to 3.1 min (5 steps) on 16 vCPUs (AMD EPYC), summing to 11 min."]}}